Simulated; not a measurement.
{"conductor": "Mo (bcc)", "grain_boundary": "asymmetric 45.0° tilt boundary about [110], (-2 2 7)/(-5 5 3)", "series": ["Asymmetric tilt boundaries about [110] in Mo (bcc)", "The asymmetric 45.0° tilt boundary about [110], (-2 2 7)/(-5 5 3) in cubic conductors"], "method_of_the_energies": "Plane-wave PAW DFT in our DFT code, at 0 K, without vibrations or spin–orbit coupling. The periodic cell has 464 atoms, and two boundaries about 24 Å apart, which an inversion makes alike. r²SCAN relaxed its atoms (to 0.015 eV/Å, on a coarser mesh, and without the program's test for saddles) and its third vector. The energies are single points on a mesh of 14 k-points in the whole zone, in a single layer along the normal, with a Gaussian smearing of 0.15 eV extrapolated to none, and with the search for lower electronic states on. Those in PBEsol and RPBE are on r²SCAN's structures, scaled evenly to each method's own bulk volume. The plane waves fade out smoothly around 450 eV in r²SCAN, 450 eV in PBEsol and 450 eV in RPBE. The boundary's energy is the excess over the perfect crystal, strained as each grain is, on the same k-points in the plane, so that much of their error cancels.", "method_of_the_resistance": "Landauer transmission at zero bias between two semi-infinite perfect crystals, from plane-wave PAW DFT in our DFT code, in r²SCAN, PBEsol and LAK (the meta-GGA of Lebeda, Aschebrock and Kümmel), all on one structure. The junction's potential comes from a slab of 523 atoms, with about 15 Å or more of each crystal, k-points that span 38 Å or more, a Gaussian smearing of 0.1 eV and no search for lower electronic states. Each crystal's potential comes from a bulk run of its own. The plane waves fade out smoothly around 450 eV in r²SCAN, 300 eV in PBEsol and 570 eV in LAK. The conductance per area, G, is averaged over the electrons' energies at 300 K, with the atoms at rest, and is summed over 38 inequivalent k-points in r²SCAN, on a fixed mesh of 12×6. With G₁ and G₂ the perfect crystals' ballistic conductances, the specific resistance is 1/G − (1/G₁ + 1/G₂)/2, a formula that takes the arriving electrons' directions to be randomised. 1 fΩ m² is 10⁻¹⁵ Ω m². The junction is one boundary of the periodic cell, cut midway to the next on each side, and not relaxed again. The program's second, refined self-consistent run was left out.", "structure_found_by": "Learned potentials only proposed the structures. 2 independent searches, and one more from their best, made 2,093 trials on the learned NEP89 and PET-MAD-XS, many with annealing, that varied the grains' slide and the boundary's number of atoms. The learned PET-MAD ranked the best. r²SCAN relaxed 5 candidates, and this is the lowest that ended soundly, as the relaxation's mesh ranked them. No larger repeat was tried, and the search kept the boundary to a layer about 10 Å thick.", "tests": "These tests began from our usual meshes, which have a single layer of k-points along the normal. We tested one randomly drawn high-angle boundary in each of nine conductors, in r²SCAN. Grains about 1.7 times as thick changed the energy by at most 3%. Outside MoSi2, they changed the resistance by 4% in Cu and by under 2% in the rest. In six, 18 Å of each crystal in place of 11, and a finer sum over k-points, each changed the resistance by under 1%. MoSi2's changed by 7% with a longer slab and by 2% with a finer sum. Searches twice as long, from other seeds, changed the energy by at most 1.9% for eight boundaries in elemental metals and eight in compounds, but two of their resistances by 5 and 9%. For one boundary each in CoAl, RhAl, IrAl, NiSi and NiSi2, 22 Å of each crystal in place of 15 changed the resistance by at most 0.4%, though a crystal's potential had strayed by up to 0.5 eV. On 15 ordered grain boundaries in 11 conductors, 25 Å of each crystal in the slab changed the resistance by at most 0.5%. As a second code, SIESTA with TBtrans repeated 21 of our smaller general boundaries and faults in PBEsol, on the same structures and by the same formula. Of those, 9 had guests, and all were drawn at random. Our DFT code's whole resistance differed from SIESTA's by a median 0.9%, and by at most 19%.", "lab_check": "This method missed its lab check. As a share of what measured polycrystals show for each boundary crossed, which is itself uncertain by up to twofold, the median resistance of three to five clean general boundaries was about 110% in Al, 30% in Cu and 30% in Ni. Against less certain measurements it was about 110% in Ag, 50% in Au and 90% in Mo. In Zn the search gave too few boundaries to compare. Earlier studies by this method missed too, as real boundaries in bulk metals resisted more than the calculated ones. These energies haven't been compared with measurements.", "geometry": {"chosen": "As one of a series of tilts about [110], with unlike planes on the two sides.", "lower grain": {"plane": "(-2 2 7)", "along_x": "[-1 -1 0]"}, "upper grain": {"plane": "(-5 5 3)", "along_x": "[-1 -1 0]"}, "disorientation_deg": 45.0, "that_smallest_equivalent_rotation's_axis_from_the_boundary's_normal_deg": 90, "largest_strain_of_either_grain_in_the_plane_percent": 0.87, "r²SCAN_lattice_constants_A": [3.151, 3.151, 3.151]}, "energy_J_m2": {"r²SCAN": 2.25, "PBEsol": 2.2, "RPBE": 2.01}, "resistance": {"r²SCAN": {"specific_resistance_fOhm_m2": 1.08, "conductance_per_fOhm_m2": 0.5267, "perfect_crystal's_ballistic_conductance_per_fOhm_m2": {"lower grain": 1.22, "upper grain": 1.21}, "percent_of_channels_reflected": {"lower grain": 56.9, "upper grain": 56.4}, "percent_that_must_reflect_for_want_of_a_channel_at_the_same_wavevector_of_this_cell": {"lower grain": 5.0, "upper grain": 4.0}, "change_in_the_resistance_on_every_other_k_point_percent": 0.7}, "PBEsol": {"specific_resistance_fOhm_m2": 1.02, "conductance_per_fOhm_m2": 0.5496, "perfect_crystal's_ballistic_conductance_per_fOhm_m2": {"lower grain": 1.26, "upper grain": 1.25}, "percent_of_channels_reflected": {"lower grain": 56.4, "upper grain": 56.1}, "percent_that_must_reflect_for_want_of_a_channel_at_the_same_wavevector_of_this_cell": {"lower grain": 4.0, "upper grain": 4.0}, "change_in_the_resistance_on_every_other_k_point_percent": 0.7}, "LAK": {"specific_resistance_fOhm_m2": 1.15, "conductance_per_fOhm_m2": 0.5001, "perfect_crystal's_ballistic_conductance_per_fOhm_m2": {"lower grain": 1.18, "upper grain": 1.17}, "percent_of_channels_reflected": {"lower grain": 57.6, "upper grain": 57.1}, "percent_that_must_reflect_for_want_of_a_channel_at_the_same_wavevector_of_this_cell": {"lower grain": 5.0, "upper grain": 4.0}, "change_in_the_resistance_on_every_other_k_point_percent": 1.0}}, "its_range_across_methods_as_percent_of_their_mean": 11.4, "resistivity_that_one_such_boundary_across_a_line_every_10_nm_would_add_uOhm_cm": {"r²SCAN": 10.8, "PBEsol": 10.2, "LAK": 11.5}, "resistance_over_that_of_a_wall_that_scatters_every_electron_at_random": {"r²SCAN": 1.3, "PBEsol": 1.3, "LAK": 1.3}, "copper_by_the_same_methods": {"of": "the same boundary", "specific_resistance_fOhm_m2": {"r²SCAN": 0.17, "PBEsol": 0.17, "LAK": 0.175}, "this_one's_over_that": {"r²SCAN": 6.4, "PBEsol": 6.0, "LAK": 6.6}}, "another_form_of_this_boundary": {"about": "In r²SCAN, the highest form on which one of the searches ended, as the relaxation's mesh ranked them.", "energy_J_m2": 2.27, "specific_resistance_fOhm_m2": 1.07}, "the_boundary": {"about": "In r²SCAN, against the perfect crystal with as many atoms. An atom is disturbed if its dozen or so nearest neighbours lie, as a root mean square, over 0.27 Å from their places on either side.", "repeat's_area_A2": 151.2, "excess_volume_A3_per_A2": 0.26, "disturbed_atoms_per_nm2": 35.1, "thickness_of_their_layer_A": 7.1, "change_in_pairs_within_3.8_A_per_nm2": {"Mo–Mo": -11.9}, "shortest_distances_A": {"Mo–Mo": {"here": 2.4, "in_the_bulk": 2.73}}, "roomiest_hole's_distance_to_its_atoms_A": {"here": 2.16, "in_the_bulk": 1.76}}, "structure": {"repeat_in_the_plane_A": [[8.9117, 0.0, 0.0], [2.2279, 16.9668, 0.0]], "lower_crystal": {"fills_the_heights_below_A": -0.104, "vectors_A": [[-4.4558, 0.0, 0.0], [-2.2279, -16.9668, 0.0], [-2.2279, -4.7622, 0.2079]], "atoms_A": [["Mo", 7.798, 8.483, 0.0]]}, "atoms_between_A": [["Mo", 7.798, 8.483, 0.0], ["Mo", 3.342, 8.483, 0.0], ["Mo", 5.57, 3.711, 0.197], ["Mo", 1.114, 3.711, 0.198], ["Mo", 5.569, 15.929, 0.42], ["Mo", 10.027, 15.929, 0.423], ["Mo", 7.797, 11.172, 0.626], ["Mo", 3.342, 11.171, 0.626], ["Mo", 1.114, 6.393, 0.824], ["Mo", 5.57, 6.393, 0.825], ["Mo", 3.342, 1.637, 1.038], ["Mo", 7.797, 1.638, 1.04], ["Mo", 7.798, 13.852, 1.255], ["Mo", 3.342, 13.851, 1.257], ["Mo", 5.57, 9.082, 1.451], ["Mo", 10.025, 9.084, 1.452], ["Mo", 7.798, 4.317, 1.661], ["Mo", 3.341, 4.316, 1.663], ["Mo", 3.341, 16.528, 1.877], ["Mo", 7.798, 16.527, 1.878], ["Mo", 5.57, 11.772, 2.082], ["Mo", 10.025, 11.774, 2.083], ["Mo", 3.341, 6.99, 2.278], ["Mo", 7.798, 6.99, 2.278], ["Mo", 1.115, 2.234, 2.494], ["Mo", 5.569, 2.235, 2.495], ["Mo", 5.57, 14.449, 2.713], ["Mo", 10.026, 14.452, 2.72], ["Mo", 3.342, 9.681, 2.9], ["Mo", 7.798, 9.68, 2.901], ["Mo", 5.571, 4.906, 3.105], ["Mo", 1.113, 4.907, 3.107], ["Mo", 3.343, 0.152, 3.334], ["Mo", 7.798, 0.154, 3.336], ["Mo", 3.341, 12.373, 3.539], ["Mo", 7.798, 12.373, 3.54], ["Mo", 1.115, 7.587, 3.721], ["Mo", 5.569, 7.588, 3.723], ["Mo", 3.341, 2.833, 3.958], ["Mo", 7.798, 2.829, 3.96], ["Mo", 3.338, 15.049, 4.182], ["Mo", 7.803, 15.05, 4.182], ["Mo", 5.569, 10.273, 4.35], ["Mo", 10.026, 10.276, 4.356], ["Mo", 7.798, 5.52, 4.586], ["Mo", 3.342, 5.515, 4.589], ["Mo", 1.114, 0.742, 4.792], ["Mo", 5.571, 0.743, 4.792], ["Mo", 5.57, 12.973, 5.006], ["Mo", 10.026, 12.975, 5.011], ["Mo", 7.798, 8.182, 5.166], ["Mo", 3.342, 8.181, 5.167], ["Mo", 1.114, 3.426, 5.41], ["Mo", 5.57, 3.426, 5.41], ["Mo", 5.57, 15.633, 5.629], ["Mo", 10.025, 15.642, 5.663], ["Mo", 7.8, 10.875, 5.788], ["Mo", 3.339, 10.873, 5.788], ["Mo", 5.569, 6.094, 6.014], ["Mo", 1.115, 6.095, 6.017], ["Mo", 3.342, 1.348, 6.218], ["Mo", 7.798, 1.347, 6.23], ["Mo", 3.346, 13.571, 6.48], ["Mo", 7.794, 13.571, 6.48], ["Mo", 10.024, 8.767, 6.605], ["Mo", 5.571, 8.767, 6.606], ["Mo", 7.798, 4.038, 6.865], ["Mo", 3.342, 4.029, 6.882], ["Mo", 3.318, 16.228, 7.121], ["Mo", 7.821, 16.229, 7.121], ["Mo", 5.569, 11.467, 7.225], ["Mo", 10.026, 11.48, 7.24], ["Mo", 3.34, 6.708, 7.517], ["Mo", 7.799, 6.704, 7.518], ["Mo", 1.102, 1.915, 7.674], ["Mo", 5.581, 1.914, 7.675], ["Mo", 5.57, 14.154, 7.961], ["Mo", 10.025, 14.171, 7.98], ["Mo", 7.8, 9.347, 8.023], ["Mo", 3.34, 9.346, 8.024], ["Mo", 5.558, 4.669, 8.31], ["Mo", 1.126, 4.664, 8.312], ["Mo", 5.569, 16.832, 8.424], ["Mo", 10.026, 16.789, 8.62], ["Mo", 3.332, 12.084, 8.643], ["Mo", 7.807, 12.084, 8.643], ["Mo", 5.565, 7.346, 8.871], ["Mo", 1.118, 7.354, 8.874], ["Mo", 7.796, 2.552, 9.051], ["Mo", 3.342, 2.459, 9.094], ["Mo", 10.026, 9.922, 9.455], ["Mo", 5.57, 9.915, 9.46], ["Mo", 7.74, 14.789, 9.51], ["Mo", 3.399, 14.789, 9.512], ["Mo", 7.798, 5.258, 9.882], ["Mo", 3.34, 5.227, 9.909], ["Mo", 5.569, 12.513, 10.108], ["Mo", 0.9, 0.46, 10.175], ["Mo", 5.783, 0.461, 10.176], ["Mo", 10.025, 12.593, 10.186], ["Mo", 1.096, 3.077, 10.381], ["Mo", 5.585, 3.08, 10.381], ["Mo", 7.801, 10.479, 10.679], ["Mo", 3.338, 10.476, 10.68], ["Mo", 5.569, 16.908, 10.914], ["Mo", 10.025, 15.145, 11.046], ["Mo", 5.57, 6.183, 11.066], ["Mo", 1.114, 6.185, 11.067], ["Mo", 7.802, 7.837, 11.44], ["Mo", 3.337, 7.839, 11.441], ["Mo", 7.826, 13.07, 11.514], ["Mo", 3.313, 13.069, 11.515], ["Mo", 7.797, 2.677, 11.839], ["Mo", 3.342, 2.624, 11.847], ["Mo", 5.57, 14.452, 12.045], ["Mo", 5.57, 9.212, 12.15], ["Mo", 10.025, 9.204, 12.153], ["Mo", 3.331, 15.838, 12.495], ["Mo", 7.809, 15.84, 12.495], ["Mo", 1.121, 4.15, 12.631], ["Mo", 5.563, 4.151, 12.632], ["Mo", 7.798, 0.308, 13.05], ["Mo", 7.798, 5.554, 13.056], ["Mo", 3.342, 5.553, 13.06], ["Mo", 7.807, 10.708, 13.067], ["Mo", 3.332, 10.708, 13.068], ["Mo", 3.343, 0.348, 13.363], ["Mo", 10.025, 12.236, 13.394], ["Mo", 5.57, 12.157, 13.433], ["Mo", 5.57, 7.02, 13.661], ["Mo", 1.115, 7.017, 13.667], ["Mo", 5.588, 1.756, 13.772], ["Mo", 1.097, 1.755, 13.772], ["Mo", 7.819, 13.616, 14.11], ["Mo", 3.323, 13.616, 14.111], ["Mo", 7.801, 8.39, 14.277], ["Mo", 3.34, 8.39, 14.277], ["Mo", 7.799, 3.217, 14.491], ["Mo", 3.343, 3.234, 14.522], ["Mo", 10.026, 15.054, 14.592], ["Mo", 5.57, 15.026, 14.673], ["Mo", 5.57, 9.861, 14.929], ["Mo", 10.026, 9.866, 14.929], ["Mo", 5.574, 4.673, 15.134], ["Mo", 1.111, 4.672, 15.134], ["Mo", 7.828, 16.494, 15.272], ["Mo", 3.313, 16.494, 15.272], ["Mo", 7.804, 11.303, 15.543], ["Mo", 3.338, 11.303, 15.543], ["Mo", 7.798, 6.126, 15.724], ["Mo", 3.343, 6.129, 15.729], ["Mo", 7.799, 0.94, 15.861], ["Mo", 3.343, 0.936, 15.911], ["Mo", 5.571, 12.744, 16.127], ["Mo", 10.026, 12.75, 16.134], ["Mo", 5.57, 7.561, 16.33], ["Mo", 1.115, 7.562, 16.331], ["Mo", 1.109, 2.378, 16.533], ["Mo", 5.578, 2.378, 16.533], ["Mo", 7.802, 14.191, 16.723], ["Mo", 3.339, 14.191, 16.722], ["Mo", 3.34, 9.001, 16.974], ["Mo", 7.801, 9.001, 16.974], ["Mo", 7.799, 3.812, 17.15], ["Mo", 3.343, 3.818, 17.155], ["Mo", 10.027, 15.625, 17.344], ["Mo", 5.571, 15.624, 17.356], ["Mo", 10.026, 10.448, 17.575], ["Mo", 5.571, 10.447, 17.577], ["Mo", 1.114, 5.264, 17.79], ["Mo", 5.572, 5.264, 17.79], ["Mo", 5.578, 0.09, 17.957], ["Mo", 1.109, 0.09, 17.957], ["Mo", 3.343, 11.892, 18.2], ["Mo", 7.799, 11.893, 18.2], ["Mo", 7.798, 6.702, 18.398], ["Mo", 3.344, 6.704, 18.399], ["Mo", 7.799, 1.527, 18.589], ["Mo", 3.344, 1.532, 18.593], ["Mo", 10.027, 13.332, 18.792], ["Mo", 5.571, 13.331, 18.8], ["Mo", 5.571, 8.149, 19.025], ["Mo", 1.115, 8.147, 19.026], ["Mo", 1.115, 2.966, 19.213], ["Mo", 5.572, 2.966, 19.213], ["Mo", 3.339, 14.774, 19.416], ["Mo", 7.804, 14.773, 19.416], ["Mo", 7.799, 9.587, 19.635], ["Mo", 3.344, 9.587, 19.635], ["Mo", 7.799, 4.407, 19.842], ["Mo", 3.343, 4.409, 19.843], ["Mo", 5.571, 16.206, 20.027], ["Mo", 10.028, 16.204, 20.028], ["Mo", 10.027, 11.03, 20.256], ["Mo", 5.572, 11.032, 20.256], ["Mo", 1.116, 5.847, 20.454], ["Mo", 5.572, 5.846, 20.455], ["Mo", 1.115, 0.677, 20.654], ["Mo", 5.573, 0.678, 20.654], ["Mo", 7.802, 12.468, 20.859], ["Mo", 3.341, 12.468, 20.86], ["Mo", 7.8, 7.289, 21.078], ["Mo", 3.344, 7.29, 21.078], ["Mo", 3.344, 2.111, 21.27], ["Mo", 7.8, 2.112, 21.269], ["Mo", 5.572, 13.912, 21.479], ["Mo", 10.028, 13.912, 21.481], ["Mo", 5.572, 8.728, 21.69], ["Mo", 10.028, 8.728, 21.689], ["Mo", 5.572, 3.554, 21.898], ["Mo", 1.116, 3.554, 21.899], ["Mo", 7.799, 15.346, 22.09], ["Mo", 3.345, 15.346, 22.091], ["Mo", 3.344, 10.172, 22.31], ["Mo", 7.8, 10.171, 22.311], ["Mo", 3.343, 4.992, 22.51], ["Mo", 7.8, 4.993, 22.51], ["Mo", 5.572, 16.789, 22.714], ["Mo", 10.028, 16.79, 22.715], ["Mo", 5.572, 11.61, 22.916], ["Mo", 10.028, 11.61, 22.918], ["Mo", 5.572, 6.436, 23.135], ["Mo", 1.117, 6.436, 23.136], ["Mo", 5.573, 1.257, 23.328], ["Mo", 1.116, 1.258, 23.328], ["Mo", 7.8, 13.052, 23.543], ["Mo", 3.345, 13.052, 23.543], ["Mo", 3.344, 7.872, 23.747], ["Mo", 7.8, 7.873, 23.746], ["Mo", 3.345, 2.701, 23.956], ["Mo", 7.8, 2.701, 23.957], ["Mo", 10.029, 14.49, 24.15], ["Mo", 5.573, 14.489, 24.152]], "upper_crystal": {"fills_the_heights_above_A": 24.261, "vectors_A": [[4.4558, 0.0, 0.0], [2.2279, 16.9668, 0.0], [0.0, -5.1758, 0.2059]], "atoms_A": [["Mo", 5.573, 14.491, 24.158]]}}, "run_times": ["r²SCAN relaxation of the bulk, in our DFT code (1 atoms): 6 s on 16 vCPUs (AMD EPYC).", "r²SCAN relaxation of the two strained crystals, in our DFT code (1 atoms): 14 s on one H200.", "search for the boundary's low forms, on the learned potentials NEP89, PET-MAD-XS and PET-MAD, 3 runs: 4,876 to 4,935 s each on 32 vCPUs (AMD EPYC, Intel Xeon).", "r²SCAN relaxation of a form of the boundary, in our DFT code, 5 runs (464 to 494 atoms): 35 to 61 s each on one H200.", "r²SCAN single points of the grains' perfect crystals, in our DFT code, 2 runs (1 atoms): 8 to 19 s each on one H200.", "r²SCAN single point of the bicrystal, in our DFT code, 2 runs (464 to 474 atoms): 194 to 203 s each on one H200.", "PBEsol relaxation of the bulk, in our DFT code (1 atoms): 7 s on 16 vCPUs (AMD EPYC).", "PBEsol single point of the bicrystal, in our DFT code (464 atoms): 86 s on one H200.", "PBEsol single points of the grains' perfect crystals, in our DFT code (1 atoms): 12 s on one H200.", "RPBE relaxation of the bulk, in our DFT code (1 atoms): 9 s on 16 vCPUs (AMD EPYC).", "RPBE single point of the bicrystal, in our DFT code (464 atoms): 97 s on one H200.", "RPBE single points of the grains' perfect crystals, in our DFT code (1 atoms): 12 s on one H200.", "r²SCAN transmission in our DFT code, 2 runs (523 to 528 atoms): 535 to 552 s each on one H200.", "PBEsol transmission in our DFT code (523 atoms): 471 s on one H200.", "LAK transmission in our DFT code (523 atoms): 705 s on one H200."]}